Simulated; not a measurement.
{"title": "HF breaking the last Si–O back bond of (*O)SiF₃, with H₂O as the proton's relay, on α-quartz SiO₂(0001) with 9.7 geminal silanols per nm² (after 1 HF)", "sort": "cleavage of the last back bond", "process": "chemical etching, by neutral molecules or atoms in a vacuum, with no ions, light or solvent", "equation": "(*O)SiF₃ + HF(g) + H₂O(g) → *OH + H₂O(g) + SiF₄(g)", "notation": "A star marks an atom that is bound to the rest of the solid, a dot a dangling bond, and (g) one molecule or atom in the gas.", "surface": "α-quartz SiO₂(0001) with 9.7 geminal silanols per nm². On the reacting Si atom, F and F took the place of OH and OH. The surface had already been through (*O)₂SiF₂ + HF(g) → (*O)SiF₃ + *OH. Each earlier step gave the lowest such product that a search found, whatever its barrier.", "molecules": ["HF, hydrogen fluoride", "H₂O, water"], "series": [{"series": "A molecule breaks one of a surface atom's bonds (the proton's relay: H₂O; the surface: α-quartz SiO₂(0001) with 9.7 geminal silanols per nm²; the site: 1; the bond: to *O (a back bond); the atom's end groups: F₃; the atom's bonds to the solid: 1; the earlier steps: 1 × HF)", "what_changes": "the etchant", "here": "HF"}, {"series": "A molecule breaks one of a surface atom's bonds (the etchant: HF; the surface: α-quartz SiO₂(0001) with 9.7 geminal silanols per nm²; the site: 1; the bond: to *O (a back bond); the atom's end groups: F₃; the atom's bonds to the solid: 1; the earlier steps: 1 × HF)", "what_changes": "the proton's relay", "here": "H₂O"}, {"series": "A molecule breaks one of a surface atom's bonds (the etchant: HF; the proton's relay: H₂O; the atom's end groups: F₃; the atom's bonds to the solid: 1; the earlier steps: 1 × HF; the kind of bond: one to the solid)", "what_changes": "the surface and its site", "here": "α-quartz SiO₂(0001) with 9.7 geminal silanols per nm²; site 1; (*O)SiF₃; bond to *O (a back bond)"}, {"series": "A molecule breaks one of a surface atom's bonds (the etchant: HF; the proton's relay: H₂O; the surface: α-quartz SiO₂(0001) with 9.7 geminal silanols per nm²; the site: 1; the atom's end groups at first: F₂; the kind of bond: one to the solid; the earlier steps' gas: HF)", "what_changes": "the number of earlier steps on that atom", "here": "1, (*O)SiF₃, bond to *O (a back bond)"}, {"series": "A molecule breaks one of a surface atom's bonds (the etchant: HX; the proton's relay: H₂O; the surface: α-quartz SiO₂(0001) with 9.7 geminal silanols per nm²; the site: 1; the bond: to *O (a back bond); the atom's end groups: X₃; the atom's bonds to the solid: 1; the earlier steps: 1 × HX)", "what_changes": "the halogen X", "here": "F"}], "method": {"slab": "The slab was cut from the bulk crystal, with five planes of Si. Its lowest layers are held at the bulk's places, and their cut bonds are capped with OH. Its top was annealed with the learned potential PET-MAD-S 1.6, and r²SCAN+rVV10 then chose among several forms. For this record DFT relaxed all but the 56 held atoms of the slab's 147 (Si₃₅H₂₇O₈₂F₃), in a periodic cell of 12.88 by 12.88 Å at 120° (1.44 nm²) that is 25 Å high.", "dft": "Plane-wave PAW DFT, with a cutoff of 570 eV (around which the plane waves fade out), the Γ point alone, Gaussian smearing of 0.01 eV and a dipole correction. Each gas is one molecule in a box, at the same cutoff. Structures were converged on r²SCAN+rVV10's own forces, to 0.03 eV/Å unless a doubt says otherwise, by our optimiser, in which a learned potential only chooses the next point. Each energy is then a single point with a search for lower electronic states, magnetic ones included. The values in HSE06-D3(BJ), rev-vdW-DF2, RPBE and ωB97M-V are such single points on r²SCAN+rVV10's structures, and not those methods' own minima or saddles. RPBE has no dispersion term, so can put a state that dispersion binds, as it does a large adsorbed molecule, far too high.", "search": "Paths were searched with the potential PET-MAD (PET-MAD-S 1.6, learned from r²SCAN without spin), with D3(BJ) added. From 1 choice of reacting atoms it relaxed 179 poses with the bonds half made, tried to climb from 29 of them to saddles, and drove the bonds from 16 other starts, and found 34 paths, repeats included. 5 of the lowest paths were then tried in DFT. The record gives one that runs downhill from the gas if there is one, and otherwise the lowest, preferring those without side reactions. Each saddle has a negative curvature in DFT, and was followed down on both sides. A lower path, or another reaction altogether, may exist. Any barrier between the gas and the path's start wasn't searched for in DFT. Beside those counts, a second search from 40 new starts, with another learned potential, offered DFT two further paths. The lowest product was also sought by a second search, from new starts. Adsorbed forms were then sought again, by 236 relaxations on PET-MAD, this time also keeping those in which a proton passes to a base. DFT relaxed none of the new forms.", "clusters": "A value “on a cluster” is the slab's in ωB97M-V, plus the named method's less ωB97M-V's on H10F4O3Si3, which is cut from each structure around the reacting atoms, with H on its 6 cut bonds. A gas is its own cluster. Those runs are the DFT code's, all-electron and scalar-relativistic, with the functionals in x2c-TZVPPall with added diffuse functions, and with no counterpoise correction. CCSD(T) is on restricted Hartree–Fock orbitals, with a frozen core and frozen natural orbitals, in x2c-TZVPPall, and MP2 adds the step to x2c-QZVPPall with diffuse functions, without extrapolating. Whatever the cluster leaves out, such as most of a molecule's binding by dispersion, stays the hybrid's. As a test of the cut, the change from r²SCAN+rVV10 to ωB97M-V in the barrier differs by 0.09 eV between cluster and slab, or 8% of that value.", "zero_point_terms": "They are harmonic, from the vibrations of 12 atoms at and around the reacting bonds, with all the others held.", "warnings": "The optimiser's points go through the program's interface for dynamics, which can warn of a trajectory's energy whenever the search jumps to an unrelated structure. A real change of electronic state at a given structure shows against its single point, and is then listed as a doubt."}, "known_errors": ["Where 17 saddles from the same search were set against experiments, mostly for small molecules on silicon and metals, r²SCAN+rVV10's energy from the gas was off by 0.38 eV on average (70% of their mean size), and too low in 16. Against seven measured activation energies of eliminations from silanes, halodisilanes and germanes in the gas, r²SCAN+rVV10 with zero-point terms was off by 0.18 eV on average (8%), and missed our mark on the changes between like reactions (0.28 eV off, or about 100% of their mean size). On those molecules ωB97M-V (7%) and CCSD(T) (5%) met our marks. The highest step of one atom's removal didn't predict the measured activation energies of eight whole etches of Si and SiO₂, and missed our mark. Three of those, all by halogens or their atoms, had a stage for which no path to a stable product was found, and the other five were off by 0.8 eV on average (about 80%).", "In a random 44 steps with a whole barrier, a harder search from another seed moved that by a mean 0.04 eV (3%), and lowered no highest saddle by over 0.05 eV, but in two it found only a barrier 0.3 or 0.5 eV (5 or 48%) higher. Of eight with a partial or stray path, it lowered one by 1.05 eV (75% of those barriers' mean). Of 11 with no barrier, it gave a saddle in one. ", "Energies are electronic ones, extrapolated to no smearing, with no zero-point, thermal or entropy terms and no spin–orbit coupling. They hold for this slab and coverage, and the slab's size wasn't varied for this case.", "A lower adsorbed form may still lie nearby. ", "A surface that earlier steps prepared may not be in its lowest form. "], "doubts": ["Some of these results are doubtful; see the notes after them."], "reacting_bonds": {"mechanism_searched": "The reacting Si atom gains F, and the O atom from which it parts gains H. The proton goes by way of H₂O, which takes it and gives up one of its own.", "site_and_mechanism": "by a relay", "bonds_to_form": ["Si85–F148", "O150–H149", "O78–H151"], "bonds_to_break": ["F148–H149", "O150–H151", "Si85–O78"]}, "outcome": "Three saddles were found on the path. The step's largest rise is from intermediate 1 to the products apart.", "values": [{"quantity": "barrier", "definition": "The energy of saddle 2 less that of intermediate 1. It's the path's largest rise from a minimum to a later saddle. Each method takes its own largest such value, among the sound states that it calculated, so in CCSD(T) on a cluster and RPBE it's from the adsorbed complex to saddle 2.", "eV": {"r²SCAN+rVV10": 1.1, "CCSD(T) on a cluster": 1.14, "HSE06-D3(BJ)": 1.27, "rev-vdW-DF2": 1.22, "RPBE": 1.89, "ωB97M-V": 1.09}, "agreement": "The slab's 4 methods with dispersion span 0.18 eV, or 16% of r²SCAN+rVV10's value.", "zero_point_term_to_add_eV": {"r²SCAN+rVV10": -0.01}}, {"quantity": "saddle's energy from the gas", "definition": "The energy of saddle 1 less that of the reactants apart. It's negative where the saddle lies below the gas's level. Each method takes its own largest such value, among the sound states that it calculated, so in CCSD(T) on a cluster, HSE06-D3(BJ), rev-vdW-DF2, RPBE and ωB97M-V it's from the reactants apart to saddle 2.", "eV": {"r²SCAN+rVV10": -0.29, "CCSD(T) on a cluster": 0.15, "HSE06-D3(BJ)": 0.04, "rev-vdW-DF2": -0.02, "RPBE": 1.19, "ωB97M-V": -0.02}, "agreement": "The slab's 4 methods with dispersion disagree on the sign, and span 0.33 eV, or 114% of r²SCAN+rVV10's value. RPBE, without dispersion, has the opposite sign to r²SCAN+rVV10. CCSD(T) on a cluster has the opposite sign to r²SCAN+rVV10.", "zero_point_term_to_add_eV": {"r²SCAN+rVV10": 0.18}}, {"quantity": "reverse barrier", "definition": "The energy of saddle 1 less that of intermediate 1. It's the largest such rise on the way back from the path's end. Each method takes its own largest such value, among the sound states that it calculated, so in RPBE it's from the path's end to saddle 2.", "eV": {"r²SCAN+rVV10": 1.14, "CCSD(T) on a cluster": 1.03, "HSE06-D3(BJ)": 1.06, "rev-vdW-DF2": 1.06, "RPBE": 1.5, "ωB97M-V": 1.06}, "agreement": "The slab's 4 methods with dispersion span 0.08 eV, or 7% of r²SCAN+rVV10's value.", "zero_point_term_to_add_eV": {"r²SCAN+rVV10": -0.04}}, {"quantity": "largest rise", "definition": "Each method's own largest rise from one state to a later one, between the reactants and the products, among the states that it calculated. In r²SCAN+rVV10 it's from intermediate 1 to the products apart.", "eV": {"r²SCAN+rVV10": 1.21, "CCSD(T) on a cluster": 1.14, "HSE06-D3(BJ)": 1.27, "rev-vdW-DF2": 1.22, "RPBE": 1.89, "ωB97M-V": 1.09}, "agreement": "The slab's 4 methods with dispersion span 0.18 eV, or 15% of r²SCAN+rVV10's value.", "zero_point_term_to_add_eV": {"r²SCAN+rVV10": -0.14}}, {"quantity": "adsorption energy", "definition": "The energy of the adsorbed complex less that of the reactants apart. It's negative where the gas binds, before it reacts. Only places near the reacting sites were searched.", "eV": {"r²SCAN+rVV10": -1.2, "CCSD(T) on a cluster": -0.99, "HSE06-D3(BJ)": -1.1, "rev-vdW-DF2": -1.09, "RPBE": -0.7, "ωB97M-V": -1.01}, "agreement": "The slab's 4 methods with dispersion agree on the sign, and span 0.19 eV, or 16% of r²SCAN+rVV10's value. RPBE, without dispersion, has the same sign as r²SCAN+rVV10.", "zero_point_term_to_add_eV": {"r²SCAN+rVV10": 0.18}}, {"quantity": "reaction energy", "definition": "The energy of the products apart less that of the reactants apart. It's negative where the step releases energy. The surface after was relaxed from this path's end, and may not be in its lowest form.", "eV": {"r²SCAN+rVV10": -0.22, "CCSD(T) on a cluster": -0.23, "HSE06-D3(BJ)": -0.24, "rev-vdW-DF2": -0.38, "RPBE": -1.08, "ωB97M-V": -0.17}, "agreement": "The slab's 4 methods with dispersion agree on the sign, and span 0.21 eV, or 95% of r²SCAN+rVV10's value. RPBE, without dispersion, has the same sign as r²SCAN+rVV10.", "zero_point_term_to_add_eV": {"r²SCAN+rVV10": 0.08}}, {"quantity": "reaction energy before anything leaves", "definition": "The energy of the path's end less that of the reactants apart.", "eV": {"r²SCAN+rVV10": -0.84, "CCSD(T) on a cluster": -0.71, "HSE06-D3(BJ)": -0.6, "rev-vdW-DF2": -0.7, "RPBE": -0.31, "ωB97M-V": -0.71}, "agreement": "The slab's 4 methods with dispersion agree on the sign, and span 0.24 eV, or 29% of r²SCAN+rVV10's value. RPBE, without dispersion, has the same sign as r²SCAN+rVV10.", "zero_point_term_to_add_eV": {"r²SCAN+rVV10": 0.19}}, {"quantity": "desorption energy of what leaves", "definition": "The energy of the products apart less that of the path's end. It includes the surface's relaxation afterwards, and no barrier to it was searched for.", "eV": {"r²SCAN+rVV10": 0.62, "CCSD(T) on a cluster": 0.49, "HSE06-D3(BJ)": 0.36, "rev-vdW-DF2": 0.32, "RPBE": -0.77, "ωB97M-V": 0.54}, "agreement": "The slab's 4 methods with dispersion agree on the sign, and span 0.30 eV, or 48% of r²SCAN+rVV10's value. RPBE, without dispersion, has the opposite sign to r²SCAN+rVV10.", "zero_point_term_to_add_eV": {"r²SCAN+rVV10": -0.11}}], "rate_constants": {"about": "log₁₀ of rates in s⁻¹ over one saddle at one site, by harmonic transition-state theory. Each takes its method's energies, and r²SCAN+rVV10's quantum vibrations of the atoms that the zero-point terms cover, with those under 50 cm⁻¹ raised to that. The spread is that of the methods with dispersion. It isn't the whole error, since tunnelling, other paths, anharmonic motion and the other atoms' entropy are left out. None is given where a barrier is too low for the theory, or from a molecule that the method binds by under 3kT. They haven't been checked against measurements, and aren't rates of growth or etching.", "tables": [{"of": "Backwards from intermediate 1 over saddle 1. The molecule can desorb instead, so this doesn't rank gases by how readily they react.", "rates": [{"celsius": 25, "log10_per_second": {"r²SCAN+rVV10": -5.2, "CCSD(T) on a cluster": -3.4, "HSE06-D3(BJ)": -4.0, "rev-vdW-DF2": -3.9, "RPBE": null, "ωB97M-V": -3.9}, "spread_in_decades": 1.8}, {"celsius": 250, "log10_per_second": {"r²SCAN+rVV10": 3.2, "CCSD(T) on a cluster": 4.2, "HSE06-D3(BJ)": 3.9, "rev-vdW-DF2": 3.9, "RPBE": null, "ωB97M-V": 3.9}, "spread_in_decades": 1.0}, {"celsius": 600, "log10_per_second": {"r²SCAN+rVV10": 7.7, "CCSD(T) on a cluster": 8.3, "HSE06-D3(BJ)": 8.1, "rev-vdW-DF2": 8.2, "RPBE": null, "ωB97M-V": 8.2}, "spread_in_decades": 0.6}]}]}, "notes": ["Where two minima follow each other on the path, the saddle between them wasn't located. They can differ in conformation or in bonding.", "A separate search over sites and conformers found no product of this equation alone that lies more than 0.05 eV below this path's."], "states": {"about": "All of these are r²SCAN+rVV10's, unless a key names another method. An atom's number is its place in the cell, and a bonded neighbour is any atom within about 1.3 times the sum of the covalent radii, which at a saddle can be a mere contact. Energies count from the surface before the step, with any arriving gas far away. An imaginary wavenumber is from DFT's curvature along a direction that the optimiser's model gave, so its size is a lower limit. Stiff vibrations are the harmonic ones above 1300 cm⁻¹, of the atoms around the reacting bonds alone. A slab's gap and edges are those of the whole thin slab at its k-points, surface states and underside included, so they aren't the material's own. Where a molecule has no bound empty level, its LUMO is a state of its box. The dipole is the whole cell's, and is positive where its positive end is on top.", "in_order": [{"state": "the surface before the step", "is": "a minimum", "lengths_Å": {"Si85–O78": 1.58}, "bonded_neighbours_Å": {"O78": "Si85 1.58, Si66 1.62", "Si85": "F145 1.56, F146 1.58, F144 1.59, O78 1.58"}, "bader_charges_e": {"O78": -1.68, "Si85": 3.39}, "gap_eV": {"r²SCAN+rVV10": 6.28, "HSE06-D3(BJ)": 7.47}, "band_edges_from_the_vacuum_eV": {"r²SCAN+rVV10": {"highest_filled": -8.2, "lowest_empty": -1.92}, "HSE06-D3(BJ)": {"highest_filled": -9.13, "lowest_empty": -1.66}}, "dipole_e_Å": -0.07, "angles_deg": {"Si85–O78–Si66": 162}}, {"state": "the first arriving gas", "is": "a molecule of HF", "lengths_Å": {"F148–H149": 0.92}, "stiff_vibrations_per_cm": [4095], "bonded_neighbours_Å": {"F148": "H149 0.92", "H149": "F148 0.92"}, "bader_charges_e": {"F148": -0.72, "H149": 0.72}, "homo_lumo_gap_eV": {"r²SCAN+rVV10": 9.73, "HSE06-D3(BJ)": 10.74}}, {"state": "the second arriving gas", "is": "a molecule of H₂O", "lengths_Å": {"O150–H151": 0.96}, "stiff_vibrations_per_cm": [1643, 3811, 3912], "bonded_neighbours_Å": {"O150": "H151 0.96, H152 0.96", "H151": "O150 0.96"}, "bader_charges_e": {"O150": -1.14, "H151": 0.57}, "homo_lumo_gap_eV": {"r²SCAN+rVV10": 7.22, "HSE06-D3(BJ)": 7.97}}, {"state": "the adsorbed complex", "is": "a minimum off the path, the lowest that was found with the gas whole, which may lie at another site", "energy_eV": -1.2, "lengths_Å": {"O150–H149": 1.33, "F148–H149": 1.05, "O150–H151": 0.97, "F148–H140": 1.69, "H152–O122": 1.73}, "stiff_vibrations_per_cm": [1389, 1667, 1951, 3313, 3786], "bonded_neighbours_Å": {"O122": "H128 0.98, Si88 1.63", "H140": "O134 0.98", "F148": "H149 1.05", "H149": "F148 1.05", "O150": "H151 0.97, H152 0.99", "H151": "O150 0.97", "H152": "O150 0.99"}, "bader_charges_e": {"O122": -1.49, "H140": 0.65, "F148": -0.78, "H149": 0.71, "O150": -1.2, "H151": 0.62, "H152": 0.65, "sum over the atoms from the gas": 0.01}, "gap_eV": {"r²SCAN+rVV10": 6.31, "HSE06-D3(BJ)": 7.49}, "dipole_e_Å": 0.08}, {"state": "the path's start", "is": "a minimum", "energy_eV": -1.1, "lengths_Å": {"Si85–F148": 4.72, "O150–H149": 1.5, "O78–H151": 4.31, "F148–H149": 0.98, "O150–H151": 0.96, "Si85–O78": 1.58}}, {"state": "saddle 1", "is": "a saddle", "energy_eV": -0.29, "lengths_Å": {"Si85–F148": 2.95, "O150–H149": 1.44, "O78–H151": 4.29, "F148–H149": 0.99, "O150–H151": 0.96, "Si85–O78": 1.65}, "angles_deg": {"H149–F148–Si85": 110, "O78–Si85–F148": 76, "F148–H149–O150": 178, "H151–O150–H149": 110, "O150–H151–O78": 75, "Si85–O78–H151": 79}, "imaginary_wavenumber_per_cm": 41, "stiff_vibrations_per_cm": [1664, 2669, 3523, 3829], "bonded_neighbours_Å": {"O78": "Si66 1.61, Si85 1.65", "Si85": "F145 1.60, F144 1.65, F146 1.67, O78 1.65, O77 1.78", "F148": "H149 0.99", "H149": "F148 0.99", "O150": "H151 0.96, H152 0.98", "H151": "O150 0.96"}, "bader_charges_e": {"O78": -1.67, "Si85": 3.39, "F148": -0.78, "H149": 0.73, "O150": -1.18, "H151": 0.6}, "gap_eV": {"r²SCAN+rVV10": 6.21, "HSE06-D3(BJ)": 7.41}, "dipole_e_Å": -0.19, "other_bonds_since_the_reactants": "O77–Si85 formed"}, {"state": "intermediate 1", "is": "a minimum", "energy_eV": -1.43, "lengths_Å": {"Si85–F148": 1.64, "O150–H149": 0.99, "O78–H151": 3.96, "F148–H149": 1.68, "O150–H151": 1.02, "Si85–O78": 1.64}, "stiff_vibrations_per_cm": [1344, 1718, 1746, 2038, 2719, 3409], "bonded_neighbours_Å": {"O78": "Si66 1.60, Si85 1.64", "Si85": "F145 1.62, F148 1.64, F144 1.68, F146 1.69, O78 1.64", "F148": "Si85 1.64", "H149": "O150 0.99", "O150": "H149 0.99, H151 1.02, H152 1.07", "H151": "O150 1.02"}, "bader_charges_e": {"O78": -1.67, "Si85": 3.4, "F148": -0.86, "H149": 0.67, "O150": -1.23, "H151": 0.67}, "gap_eV": {"r²SCAN+rVV10": 6.4, "HSE06-D3(BJ)": 7.59}, "dipole_e_Å": 0.07}, {"state": "intermediate 2", "is": "a minimum", "energy_eV": -0.73, "lengths_Å": {"Si85–F148": 1.74, "O150–H149": 1.03, "O78–H151": 3.54, "F148–H149": 1.44, "O150–H151": 0.97, "Si85–O78": 1.71}, "other_bonds_since_the_reactants": "O77–Si85 formed"}, {"state": "saddle 2", "is": "a saddle", "energy_eV": -0.33, "lengths_Å": {"Si85–F148": 1.71, "O150–H149": 0.99, "O78–H151": 1.5, "F148–H149": 1.68, "O150–H151": 1.07, "Si85–O78": 1.83}, "angles_deg": {"H149–F148–Si85": 109, "O78–Si85–F148": 88, "F148–H149–O150": 131, "H151–O150–H149": 98, "O150–H151–O78": 165, "Si85–O78–H151": 94}, "imaginary_wavenumber_per_cm": 70, "stiff_vibrations_per_cm": [1335, 1659, 1798, 2142, 3045, 3423], "bonded_neighbours_Å": {"O78": "Si66 1.63, Si85 1.83", "Si85": "F144 1.63, F145 1.64, F146 1.67, F148 1.71, O78 1.83, O77 1.96", "F148": "Si85 1.71", "H149": "O150 0.99", "O150": "H149 0.99, H152 1.01, H151 1.07", "H151": "O150 1.07"}, "bader_charges_e": {"O78": -1.62, "Si85": 3.4, "F148": -0.86, "H149": 0.67, "O150": -1.21, "H151": 0.65}, "gap_eV": {"r²SCAN+rVV10": 6.15, "HSE06-D3(BJ)": 7.35}, "dipole_e_Å": -0.06, "other_bonds_since_the_reactants": "O77–Si85 formed"}, {"state": "intermediate 3", "is": "a minimum", "energy_eV": -0.65, "lengths_Å": {"Si85–F148": 1.65, "O150–H149": 0.96, "O78–H151": 0.99, "F148–H149": 1.95, "O150–H151": 1.81, "Si85–O78": 2.35}, "other_bonds_since_the_reactants": "O77–Si85 formed"}, {"state": "saddle 3", "is": "a saddle", "energy_eV": -0.53, "lengths_Å": {"Si85–F148": 1.61, "O150–H149": 0.96, "O78–H151": 0.98, "F148–H149": 2.08, "O150–H151": 1.84, "Si85–O78": 2.72}, "angles_deg": {"H149–F148–Si85": 119, "O78–Si85–F148": 82, "F148–H149–O150": 120, "H151–O150–H149": 110, "O150–H151–O78": 167, "Si85–O78–H151": 83}, "imaginary_wavenumber_per_cm": 110, "stiff_vibrations_per_cm": [1601, 3470, 3773, 3873], "bonded_neighbours_Å": {"O78": "H151 0.98, Si66 1.63", "Si85": "F145 1.56, F144 1.57, F146 1.59, F148 1.61", "F148": "Si85 1.61", "H149": "O150 0.96", "O150": "H149 0.96, H152 0.96", "H151": "O78 0.98"}, "bader_charges_e": {"O78": -1.48, "Si85": 3.39, "F148": -0.86, "H149": 0.61, "O150": -1.19, "H151": 0.64}, "gap_eV": {"r²SCAN+rVV10": 6.32, "HSE06-D3(BJ)": 7.49}, "dipole_e_Å": 0.15}, {"state": "the path's end", "is": "a minimum", "energy_eV": -0.84, "lengths_Å": {"Si85–F148": 1.57, "O150–H149": 0.96, "O78–H151": 0.98, "F148–H149": 2.31, "O150–H151": 1.85, "Si85–O78": 3.56}, "stiff_vibrations_per_cm": [1628, 3501, 3706, 3837], "bonded_neighbours_Å": {"O78": "H151 0.98, Si66 1.63", "Si85": "F144 1.55, F145 1.56, F146 1.57, F148 1.57", "F148": "Si85 1.57", "H149": "O150 0.96", "O150": "H149 0.96, H152 0.97", "H151": "O78 0.98"}, "bader_charges_e": {"O78": -1.47, "Si85": 3.4, "F148": -0.85, "H149": 0.6, "O150": -1.19, "H151": 0.64}, "gap_eV": {"r²SCAN+rVV10": 6.34, "HSE06-D3(BJ)": 7.48}, "dipole_e_Å": 0.27}, {"state": "the surface after the step", "is": "a minimum", "lengths_Å": {"O78–H151": 0.98}, "stiff_vibrations_per_cm": [3466], "bonded_neighbours_Å": {"O78": "H151 0.98, Si66 1.63", "H151": "O78 0.98"}, "bader_charges_e": {"O78": -1.49, "H151": 0.65}, "gap_eV": {"r²SCAN+rVV10": 6.27, "HSE06-D3(BJ)": 7.44}, "band_edges_from_the_vacuum_eV": {"r²SCAN+rVV10": {"highest_filled": -8.14, "lowest_empty": -1.88}, "HSE06-D3(BJ)": {"highest_filled": -9.07, "lowest_empty": -1.63}}, "dipole_e_Å": -0.02}, {"state": "the first leaving gas", "is": "a molecule of H₂O", "lengths_Å": {"O150–H149": 0.96}, "stiff_vibrations_per_cm": [1642, 3811, 3913], "bonded_neighbours_Å": {"H149": "O150 0.96", "O150": "H149 0.96, H152 0.96"}, "bader_charges_e": {"H149": 0.57, "O150": -1.14}, "homo_lumo_gap_eV": {"r²SCAN+rVV10": 7.22, "HSE06-D3(BJ)": 7.97}}, {"state": "the second leaving gas", "is": "a molecule of SiF₄", "lengths_Å": {"Si85–F148": 1.56}, "bonded_neighbours_Å": {"Si85": "F146 1.56, F148 1.56, F145 1.56, F144 1.56", "F148": "Si85 1.56"}, "bader_charges_e": {"Si85": 3.4, "F148": -0.85}, "homo_lumo_gap_eV": {"r²SCAN+rVV10": 10.51, "HSE06-D3(BJ)": 11.53}}]}, "structures": {"about": "Positions in Å of the reacting groups and the atoms that hold them, with the vacuum along +z. The minima and saddles are r²SCAN+rVV10's. The slab is periodic in its plane, so two bonded atoms may be printed a cell apart.", "the path's start": "Si66 4.16 0.99 12.48; O77 1.30 -0.83 13.02; O78 3.88 0.08 13.79; Si85 3.20 -0.54 15.07; F144 3.09 -2.09 15.02; F145 4.05 -0.14 16.34; F146 1.79 0.09 15.43; F148 7.19 -0.44 17.59; H149 6.67 0.39 17.70; O150 5.75 1.56 17.87; H151 4.87 1.17 17.84; H152 5.76 2.17 17.12", "saddle 1": "Si66 4.12 0.84 12.57; O77 0.98 -0.87 13.42; O78 3.62 -0.06 13.81; Si85 2.38 -0.89 14.51; F144 2.82 -2.32 13.82; F145 2.11 -1.68 15.88; F146 1.73 0.48 15.21; F148 4.40 -0.66 16.66; H149 4.39 0.26 17.03; O150 4.33 1.61 17.54; H151 3.42 1.91 17.61; H152 4.75 2.23 16.91", "saddle 2": "Si66 4.10 0.86 12.61; O77 1.18 -0.84 13.38; O78 3.64 0.11 13.98; Si85 2.52 -1.09 14.78; F144 3.09 -2.29 13.84; F145 1.51 -2.10 15.59; F146 1.82 0.23 15.52; F148 3.72 -1.32 15.98; H149 4.09 0.17 16.66; O150 4.27 1.05 16.26; H151 3.99 0.82 15.26; H152 5.27 1.18 16.20", "saddle 3": "Si66 4.21 0.99 12.53; O77 1.17 -0.84 13.25; O78 3.96 0.10 13.87; Si85 2.26 -1.46 15.32; F144 2.82 -2.38 14.18; F145 1.11 -2.23 16.03; F146 1.85 0.06 15.49; F148 3.52 -1.51 16.31; H149 4.30 0.28 17.04; O150 4.34 1.05 16.48; H151 4.08 0.56 14.72; H152 5.06 1.61 16.79", "the path's end": "Si66 4.21 0.99 12.52; O77 1.35 -0.81 12.95; O78 4.00 0.05 13.83; Si85 2.07 -1.82 16.17; F144 2.89 -2.33 14.95; F145 0.93 -2.79 16.60; F146 1.45 -0.42 15.83; F148 3.05 -1.63 17.37; H149 4.32 0.28 17.06; O150 3.99 0.95 16.46; H151 3.80 0.48 14.68; H152 4.60 1.70 16.53"}, "notes_on_the_results": {"doubts": ["Intermediate 2 lies 0.70 eV above intermediate 1. No path up to it was converged, so a higher saddle may lie there."]}, "run_times": ["r²SCAN+rVV10 relaxation, with the learned potential PET-MAD choosing the steps, 16 runs (144 to 152 atoms): 31 to 130 s each on 16 vCPUs (AMD EPYC, Intel Xeon).", "r²SCAN+rVV10 single point, with a search for lower electronic states, 24 runs (144 to 152 atoms): 40 to 119 s each on 16 vCPUs (AMD EPYC, Intel Xeon).", "search for the lowest product with the learned potential PET-MAD and D3(BJ), 3 runs (147 to 152 atoms): 439 to 1,020 s each on 16 vCPUs (AMD EPYC, Intel Xeon).", "r²SCAN+rVV10 relaxation of a molecule in the DFT code, with the learned potential PET-MAD choosing the steps, 5 runs (2 to 5 atoms): 11 to 30 s each on 8 vCPUs (AMD EPYC).", "r²SCAN+rVV10 single point of a molecule in the DFT code, with a search for lower electronic states, 5 runs (2 to 5 atoms): 12 to 49 s each on 8 vCPUs (AMD EPYC).", "relaxations with the learned potential PET-MAD and D3(BJ) (147 atoms): 568 s on 8 vCPUs (Intel Xeon).", "search for the step's paths with the learned potential PET-MAD and D3(BJ) (152 atoms): 10,766 s on 16 vCPUs (AMD EPYC).", "starts for a second search with the learned potential PET-MAD and D3(BJ) (152 atoms): 676 s on 8 vCPUs (AMD EPYC).", "searches for saddles and their ends with a learned potential, and not DFT (152 atoms): 124 s on one shared H100.", "single points on a second search's paths with the learned potential PET-MAD and D3(BJ) (152 atoms): 435 s on 4 vCPUs (AMD EPYC).", "r²SCAN+rVV10 search for saddles and their ends in the DFT code, with the learned potential PET-MAD choosing the steps, 2 runs (152 atoms): 791 to 1,978 s each on 16 vCPUs (AMD EPYC).", "first guesses at the step's saddles with the learned potential PET-MAD and D3(BJ) (149 atoms): 481 s on 16 vCPUs (Intel Xeon).", "relaxations with a learned potential, and not DFT (144 atoms): 46 s on one shared H100.", "checks of the proposed structures with the learned potential PET-MAD and D3(BJ) (149 atoms): 37 s on 8 vCPUs (AMD EPYC).", "rev-vdW-DF2 single point of a molecule in the DFT code, with a search for lower electronic states, 4 runs (2 to 5 atoms): 9 to 26 s each on 8 vCPUs (AMD EPYC).", "RPBE single point of a molecule in the DFT code, with a search for lower electronic states, 4 runs (2 to 5 atoms): 6 to 18 s each on 8 vCPUs (AMD EPYC).", "HSE06-D3(BJ) single point of a molecule in the DFT code, with a search for lower electronic states, 4 runs (2 to 5 atoms): 12 to 21 s each on 8 vCPUs (AMD EPYC).", "ωB97M-V single point of a molecule in the DFT code, with a search for lower electronic states, 4 runs (2 to 5 atoms): 30 to 62 s each on 8 vCPUs (AMD EPYC).", "rev-vdW-DF2 single point, with a search for lower electronic states (147 atoms): 35 s on 16 vCPUs (AMD EPYC).", "RPBE single point, with a search for lower electronic states (147 atoms): 37 s on 16 vCPUs (AMD EPYC).", "HSE06-D3(BJ) single point, with a search for lower electronic states (147 atoms): 20 s on one H200.", "ωB97M-V single point, with a search for lower electronic states (147 atoms): 25 s on one H200.", "rev-vdW-DF2 single points on 7 structures in the DFT code, with a search for lower electronic states (152 atoms): 383 s on 16 vCPUs (AMD EPYC).", "RPBE single points on 7 structures in the DFT code, with a search for lower electronic states (152 atoms): 285 s on 16 vCPUs (AMD EPYC).", "HSE06-D3(BJ) single points on 7 structures in the DFT code, with a search for lower electronic states (152 atoms): 83 s on one H200.", "ωB97M-V single points on 7 structures in the DFT code, with a search for lower electronic states (152 atoms): 228 s on one H200.", "r²SCAN+rVV10 force constants by finite differences in the DFT code, 8 runs (144 to 152 atoms): 297 to 1,235 s each on 16 vCPUs (AMD EPYC 9755, Intel Xeon 6975P-C).", "r²SCAN+rVV10 force constants by finite differences in the DFT code, 4 runs (2 to 5 atoms): 25 to 86 s each on 8 vCPUs (AMD EPYC).", "search for adsorbed complexes with the learned potential PET-MAD and D3(BJ), 2 runs (152 atoms): 869 to 947 s each on 16 vCPUs (Intel Xeon).", "single points of a molecule or a capped cluster in HSE06-D3(BJ), ωB97M-V, r²SCAN+rVV10, in a triple-zeta basis, in the DFT code, 12 runs (2 to 20 atoms): 3 to 20 s each on 8 vCPUs (AMD EPYC).", "CCSD(T) of a molecule or a capped cluster in a triple-zeta basis, with MP2 in a quadruple-zeta one, in the DFT code (15 atoms): 39 s on 16 vCPUs (AMD EPYC).", "CCSD(T) of a molecule or a capped cluster in a triple-zeta basis, with MP2 in a quadruple-zeta one, in the DFT code, 5 runs (2 to 12 atoms): 4 to 42 s each on 8 vCPUs (AMD EPYC).", "CCSD(T) of a molecule or a capped cluster in a triple-zeta basis, with MP2 in a quadruple-zeta one, in the DFT code, 6 runs (20 atoms): 41 to 89 s each on 32 vCPUs (AMD EPYC)."]}